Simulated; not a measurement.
{"formula": "Pb2AcFeO6", "space_group": "R3", "property": "refractive index and optical absorption", "method": {"name": "r²SCAN+U by independent particles, moved to HSE06's gap, without excitons, local fields, phonons or spin–orbit coupling", "program": "dft", "known_error": "We have no test on magnets, and in our tests on 54 other crystals with direct gaps over 1.2 eV, it missed the refractive index measured below the gap by 3% on average."}, "notes": ["In a magnet one shift for all transitions is crude, and those within an ion's own shell, which colour many such crystals, are missing. If p, d or f levels of Pb form a band edge, spin–orbit coupling mixes them, which can brighten a weak or forbidden transition, though not one that parity forbids, and can shrink the spread between polarisations.", "The onsets share the error of HSE06's gap. In our tests on 44 magnetic insulators of 3d metals, HSE06 missed the measured gap, mostly an edge of absorption, by 0.7 eV on average, and was usually too wide.", "The remaining notes are on the crystal's structure and ground state.", "In our tests on oxides, the gap in r²SCAN with a U missed measured ones by 0.5 eV on average, and was about as often too wide as too narrow.", "r²SCAN+U can choose the wrong magnetic order, or give one to a crystal that really has none."], "caution": "Some of these results are doubtful; see the notes after them.", "values": {"refractive_index_at_long_wavelengths": 2.34, "electronic_permittivity": 5.46, "refractive_index_at_589_nm": 2.53, "refractive_index_at_589_nm_by_polarisation": {"across c": 2.53, "along c": 2.52}, "birefringence_at_long_wavelengths": 0.05, "birefringence_at_589_nm": 0.013, "abbe_number": null, "onset_of_direct_absorption_at_1_per_μm_eV": 2.38, "onset_above_band_gap_eV": 0.2, "onset_of_direct_absorption_at_10_per_μm_eV": 2.9, "direct_absorption_at_589_nm_per_μm": 0, "efficiency_of_an_ideal_solar_cell_0.5_μm_thick_by_direct_absorption_percent": 13.5}, "structure": {"cell": {"a": 5.71, "c": 16.256}, "sites": [["Pb", "3a", 0, 0, 0], ["Pb", "3a", 0, 0, 0.4696], ["Fe", "3a", 0, 0, 0.6893], ["Ac", "3a", 0, 0, 0.2113], ["O", "9b", 0.0385, 0.7364, 0.6056], ["O", "9b", 0.0669, 0.3346, 0.7532]], "relaxed_in": "r²SCAN+U (U = 2.5 eV on Fe)", "starting_structure": "a calculated one from the Alexandria database"}, "ground_state": {"method": "r²SCAN+U", "program": "dft", "energy_above_hull_meV_per_atom": 163, "magnetic_order": "antiferromagnetic"}, "notes_on_the_results": {"notes": ["Every transition is moved up by 0.64 eV, which makes the least direct gap 2.33 eV, as in HSE06. The band gap in HSE06 is 2.18 eV, and without phonons nothing is absorbed between the two.", "The transition across r²SCAN+U's least direct gap is weak: its Kane energy 2|p|²/m is 0.03 eV, as a mean over polarisations (0.01 across c and 0.08 along c). The first transition at that point whose mean Kane energy is 1 eV or more lies 1.68 eV higher.", "Some polarisation reaches 1 per μm at 2.34 eV, and at 2.67 eV all of them do, a spread of 0.34 eV. By axis, it is first reached at 2.58 eV across c and 2.34 eV along c.", "Up to 9 eV, the mean ε₂, smoothed by 0.1 eV, has 5 peaks, of which the lowest in energy and the most prominent are 2.6 at 3.1 eV, 5.5 at 4.7 eV, 6.3 at 5.6 eV and 5.7 at 6.9 eV.", "The mean index rises by 0.1871 from 656 to 486 nm, for an Abbe number of 8.2, which doesn't count, since the crystal absorbs at or near those wavelengths.", "Sunlight (AM1.5G) offers 11.1 mA/cm² above the band gap of 2.18 eV, of which a film 500 nm thick on a mirror, with no reflection at its front, absorbs 7.9 by direct transitions. With only the radiative loss of a perfect absorber with that gap, a film's efficiency would be 13.5%.", "The order of its spins splits polarisations that the given structure makes alike, so the spread of the onsets is unsure, and the birefringence may owe something to that order."]}, "run_times": {"this_property": ["HSE06 single point with band energies (20 atoms, 24 k-points, bands at 5 k-points, spin-polarised): 3.4 min on 32 vCPUs (Intel Xeon).", "r²SCAN+U single point with independent-particle optics, 2 runs (20 atoms, 200 k-points, spin-polarised): 4.2 min (1 k-point for the optics, 64 empty bands) and 48 min (98 empty bands, k·p interpolation between the k-points) on 16 vCPUs.", "Together these used 16 vCPU-hours."]}}